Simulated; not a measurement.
{"material": "amorphous Nb₀.₈Hf₀.₂O₂.₄ on InAs", "family": "amorphous insulators on silicon, germanium and other cubic channels", "design": {"channel": "InAs", "host": "Nb", "guest": "Hf", "share": 0.2, "nitrogen": 0}, "what": "one cell of amorphous Nb₀.₈Hf₀.₂O₂.₄", "formula": "Hf6Nb24O72", "method": "Quenched from the melt with the learned potential PET-MAD, which also gave the vibrations, and relaxed with its cell in r²SCAN (our DFT code). The gap with vibrations is from one snapshot, so its difference from the gap at rest is noisy. A gap is at Γ. It passes over one filled level for every 20 anions, and up to as many empty ones that are spread over fewer than ten atoms. Our DFT code is version 0.2.0, and VASP is version 6.6.1, in our patched build r10. PET-MAD gives forces in two ways, as the gradient of its energy and by a quicker direct prediction, which needn't agree with it. This cell was quenched with the gradient, and the glasses in the method's own check against measurements with the direct forces. The optical permittivity is from r²SCAN in VASP.", "check_against_measurements": {"summary": "This method failed its check, against internal photoemission from one group on 12 channels and photoemission from seven groups on silicon. Between channels, a change in the insulator's conduction edge over the channel's valence edge was 0.68 eV off (root mean square), where 0.5 was allowed and predicting no change gives 0.70. A change of insulator was 0.69 eV off for electrons, against 0.64, and 0.87 for holes, against 0.92. Without silica, both were about twice as far off as predicting no change. Against internal photoemission, the conduction edges of insulators other than silica lay 0.5 eV too low on silicon, on average, and 0.5 eV too high on germanium. Barriers for holes were 0.7 eV too high on average, and Al₂O₃'s and HfO₂'s on silicon 0.9 to 2.3 eV too high. Nine of the alloy channels weren't compared, SiGe among them. The channel's gap, which the barrier for electrons subtracts, is unchecked, as are the density, the permittivity and the bonds.", "properties": {}}, "caveats": ["By our own rule, a cell is partly crystallised if its cations' strongest Bragg peak is over half a perfect crystal's. Glassy ones have 0.15 to 0.4 of it, and some lie between.", "The hybrid's gaps of these glasses can miss those of real films by about 2 eV either way. Silica's is 9.9 eV against a measured 8.9 (Afanas'ev and Stesmans, 2000)."], "quench_ps": 13.8, "partly_crystallised": false, "density_g_cm3": 4.579, "optical_permittivity_zz": 4.015, "gap_ev": {"r2scan": 3.498, "hse06": 4.534, "dielectric_dependent_pbe0": 5.29, "dielectric_dependent_pbe0_with_vibrations": 5.292}, "cations": {"Hf": {"anions_around": 6.333, "median_bond_angstrom": 2.108}, "Nb": {"anions_around": 5.5, "median_bond_angstrom": 1.954}}, "largest_force_left_ev_angstrom": 0.032, "structure_from_learned_potential": {"lattice_angstrom": [[11.791, 0.0, 0.0], [0.0, 11.791, 0.0], [0.0, 0.0, 11.791]], "sites_fractional": [["O", 0.8411, 0.2892, 0.3118], ["Nb", 0.1338, 0.6634, 0.314], ["Nb", 0.4683, 0.9703, 0.5445], ["O", 0.6975, 0.162, 0.431], ["Nb", 0.7245, 0.6084, 0.8152], ["O", 0.3334, 0.4344, 0.5325], ["O", 0.5398, 0.8512, 0.008], ["Hf", 0.6823, 0.1364, 0.6065], ["O", 0.057, 0.9854, 0.1318], ["O", 0.788, 0.4435, 0.4567], ["Nb", 0.9556, 0.1094, 0.6068], ["O", 0.5372, 0.4378, 0.1324], ["O", 0.5812, 0.6911, 0.8528], ["O", 0.7217, 0.8787, 0.8177], ["O", 0.0756, 0.7952, 0.4354], ["Nb", 0.3414, 0.8905, 0.3253], ["O", 0.9851, 0.4705, 0.915], ["O", 0.168, 0.9415, 0.9178], ["Nb", 0.2432, 0.5562, 0.5826], ["O", 0.4976, 0.1063, 0.1163], ["O", 0.5368, 0.8338, 0.6668], ["Nb", 0.8933, 0.7567, 0.194], ["O", 0.6067, 0.25, 0.2431], ["O", 0.6834, 0.3089, 0.0378], ["O", 0.676, 0.7732, 0.4798], ["O", 0.3509, 0.5095, 0.2837], ["O", 0.6155, 0.9008, 0.2548], ["O", 0.5251, 0.388, 0.4017], ["O", 0.3576, 0.6634, 0.5972], ["O", 0.4403, 0.3089, 0.7033], ["Nb", 0.4848, 0.3884, 0.5795], ["O", 0.8184, 0.0203, 0.6414], ["Nb", 0.2612, 0.9461, 0.7723], ["O", 0.5242, 0.6706, 0.2234], ["O", 0.3623, 0.288, 0.1405], ["O", 0.2727, 0.7418, 0.3168], ["O", 0.3366, 0.9327, 0.625], ["Nb", 0.8713, 0.4837, 0.3135], ["O", 0.6874, 0.0216, 0.0376], ["Nb", 0.7142, 0.4489, 0.0958], ["O", 0.1538, 0.1765, 0.0107], ["O", 0.92, 0.0258, 0.9301], ["O", 0.1701, 0.4202, 0.0448], ["O", 0.4944, 0.1138, 0.6115], ["O", 0.0074, 0.4181, 0.3539], ["Nb", 0.0726, 0.0365, 0.9936], ["Hf", 0.8021, 0.3978, 0.6214], ["O", 0.8384, 0.2331, 0.6219], ["O", 0.3554, 0.825, 0.8324], ["Nb", 0.5215, 0.2677, 0.0913], ["Nb", 0.7866, 0.9408, 0.9514], ["O", 0.9493, 0.6581, 0.0801], ["Nb", 0.4957, 0.5159, 0.2818], ["O", 0.1225, 0.9092, 0.6949], ["O", 0.3993, 0.0216, 0.4107], ["Nb", 0.9933, 0.2496, 0.3451], ["O", 0.7145, 0.5554, 0.9826], ["O", 0.6372, 0.9753, 0.5463], ["Nb", 0.6175, 0.7516, 0.3283], ["O", 0.0928, 0.6803, 0.6484], ["O", 0.9451, 0.467, 0.6589], ["O", 0.7227, 0.4632, 0.7574], ["O", 0.1319, 0.5785, 0.1865], ["O", 0.3978, 0.9117, 0.1833], ["Nb", 0.042, 0.818, 0.5903], ["Nb", 0.5136, 0.8379, 0.8425], ["O", 0.4833, 0.2501, 0.9414], ["O", 0.8744, 0.6512, 0.813], ["Hf", 0.728, 0.8551, 0.6325], ["O", 0.7492, 0.7037, 0.25], ["Nb", 0.208, 0.2891, 0.1122], ["Hf", 0.5327, 0.6825, 0.5711], ["O", 0.9397, 0.63, 0.3142], ["Hf", 0.4827, 0.1637, 0.7922], ["Nb", 0.6728, 0.3023, 0.3733], ["Nb", 0.0613, 0.5543, 0.0238], ["O", 0.6458, 0.1724, 0.7648], ["O", 0.1971, 0.9579, 0.3229], ["O", 0.8268, 0.8345, 0.0568], ["O", 0.5141, 0.9961, 0.8338], ["Nb", 0.0324, 0.9412, 0.3331], ["O", 0.6912, 0.6807, 0.6682], ["O", 0.1545, 0.5762, 0.4486], ["Nb", 0.5493, 0.9582, 0.1221], ["O", 0.6988, 0.4666, 0.2661], ["O", 0.987, 0.0939, 0.3074], ["O", 0.0366, 0.1195, 0.7275], ["O", 0.6383, 0.3139, 0.5657], ["Hf", 0.0276, 0.5596, 0.7696], ["O", 0.8906, 0.8062, 0.6136], ["O", 0.5319, 0.5228, 0.6359], ["O", 0.8723, 0.4556, 0.1496], ["O", 0.4659, 0.8221, 0.4328], ["O", 0.022, 0.2212, 0.4948], ["O", 0.3102, 0.0892, 0.7926], ["O", 0.1225, 0.638, 0.9136], ["O", 0.0563, 0.7923, 0.2306], ["O", 0.1254, 0.265, 0.2425], ["O", 0.0109, 0.9844, 0.5009], ["O", 0.5531, 0.611, 0.417], ["O", 0.885, 0.8903, 0.2906], ["O", 0.1816, 0.4967, 0.7136]]}, "structure_after_r2scan": {"lattice_angstrom": [[11.555, -0.129, -0.189], [-0.129, 12.213, 0.041], [-0.189, 0.041, 11.445]], "sites_fractional": [["O", 0.8483, 0.2892, 0.3025], ["Nb", 0.127, 0.6766, 0.32], ["Nb", 0.4668, 0.9657, 0.5324], ["O", 0.7183, 0.1656, 0.4323], ["Nb", 0.7275, 0.6004, 0.8152], ["O", 0.3345, 0.4403, 0.536], ["O", 0.5662, 0.867, 0.9951], ["Hf", 0.685, 0.1285, 0.6068], ["O", 0.0443, 0.0019, 0.0962], ["O", 0.8005, 0.4257, 0.4635], ["Nb", 0.9624, 0.1042, 0.6235], ["O", 0.5421, 0.4355, 0.1295], ["O", 0.5744, 0.6832, 0.8473], ["O", 0.7031, 0.884, 0.809], ["O", 0.0833, 0.8033, 0.4461], ["Nb", 0.3327, 0.8974, 0.3005], ["O", 0.9727, 0.4644, 0.9188], ["O", 0.1943, 0.9693, 0.9187], ["Nb", 0.2462, 0.5559, 0.5917], ["O", 0.4945, 0.1116, 0.1311], ["O", 0.5348, 0.8297, 0.6585], ["Nb", 0.881, 0.7658, 0.1887], ["O", 0.6116, 0.2564, 0.2444], ["O", 0.6858, 0.3131, 0.0346], ["O", 0.6713, 0.7707, 0.4784], ["O", 0.3491, 0.4968, 0.2757], ["O", 0.6106, 0.9038, 0.2496], ["O", 0.533, 0.3917, 0.4014], ["O", 0.3638, 0.6587, 0.6087], ["O", 0.451, 0.3032, 0.6971], ["Nb", 0.4892, 0.3899, 0.5745], ["O", 0.8237, 0.0169, 0.6411], ["Nb", 0.2884, 0.9595, 0.7798], ["O", 0.515, 0.6655, 0.2146], ["O", 0.362, 0.293, 0.128], ["O", 0.2699, 0.7495, 0.3064], ["O", 0.3361, 0.9315, 0.6144], ["Nb", 0.8878, 0.4816, 0.3213], ["O", 0.6841, 0.0441, 0.0396], ["Nb", 0.7201, 0.447, 0.0967], ["O", 0.1382, 0.1951, 0.9983], ["O", 0.9017, 0.0211, 0.9095], ["O", 0.1544, 0.4243, 0.0623], ["O", 0.4961, 0.109, 0.5963], ["O", 0.02, 0.4101, 0.3653], ["Nb", 0.0693, 0.0534, 0.9585], ["Hf", 0.8129, 0.3823, 0.6341], ["O", 0.8469, 0.223, 0.6466], ["O", 0.3552, 0.8073, 0.8338], ["Nb", 0.5222, 0.2648, 0.0901], ["Nb", 0.7668, 0.9523, 0.9478], ["O", 0.9279, 0.6613, 0.0845], ["Nb", 0.4956, 0.5135, 0.2754], ["O", 0.1389, 0.9009, 0.7092], ["O", 0.3999, 0.0185, 0.3901], ["Nb", 0.9974, 0.244, 0.3487], ["O", 0.7128, 0.556, 0.9854], ["O", 0.6389, 0.9732, 0.5405], ["Nb", 0.6008, 0.7542, 0.3239], ["O", 0.0948, 0.6761, 0.6599], ["O", 0.9563, 0.4603, 0.6607], ["O", 0.7309, 0.4589, 0.7607], ["O", 0.1201, 0.5846, 0.1975], ["O", 0.3901, 0.9142, 0.1532], ["Nb", 0.0524, 0.8145, 0.6072], ["Nb", 0.5119, 0.8215, 0.8366], ["O", 0.4852, 0.2344, 0.9365], ["O", 0.8775, 0.6451, 0.8165], ["Hf", 0.7306, 0.8558, 0.63], ["O", 0.7392, 0.7145, 0.2503], ["Nb", 0.2017, 0.2931, 0.1104], ["Hf", 0.5384, 0.6751, 0.5757], ["O", 0.9356, 0.6287, 0.3272], ["Hf", 0.4766, 0.1561, 0.7812], ["Nb", 0.6853, 0.303, 0.3799], ["Nb", 0.0385, 0.5486, 0.0393], ["O", 0.6457, 0.1401, 0.7718], ["O", 0.1882, 0.9591, 0.3037], ["O", 0.8203, 0.852, 0.059], ["O", 0.4629, 0.9873, 0.8217], ["Nb", 0.0238, 0.9436, 0.3476], ["O", 0.6968, 0.6827, 0.671], ["O", 0.1557, 0.5879, 0.4551], ["Nb", 0.549, 0.9698, 0.1173], ["O", 0.7126, 0.4684, 0.2688], ["O", 0.9892, 0.0921, 0.3115], ["O", 0.0428, 0.1043, 0.7566], ["O", 0.6445, 0.3058, 0.5678], ["Hf", 0.0341, 0.5557, 0.7785], ["O", 0.897, 0.8121, 0.6298], ["O", 0.5434, 0.5175, 0.6369], ["O", 0.8879, 0.4595, 0.1493], ["O", 0.4618, 0.8271, 0.4135], ["O", 0.0213, 0.2135, 0.5052], ["O", 0.3001, 0.1075, 0.7615], ["O", 0.1105, 0.6311, 0.9327], ["O", 0.0442, 0.8001, 0.2326], ["O", 0.1312, 0.2588, 0.2491], ["O", 0.0179, 0.9864, 0.5158], ["O", 0.5459, 0.6122, 0.4151], ["O", 0.8768, 0.8923, 0.3061], ["O", 0.191, 0.4987, 0.7292]]}, "run_times": ["r²SCAN and HSE06 on the channel's crystal in our DFT code (8 atoms): 52 s on 16 vCPUs (AMD EPYC).", "melt and quench of the insulator on the channel with PET-MAD, 10 runs (253 atoms): 1,070 to 1,550 s each on 16 vCPUs (AMD EPYC).", "r²SCAN relaxation of the stack in our DFT code, 10 runs (253 atoms): 475 to 1,030 s each on 16 vCPUs (AMD EPYC, Intel Xeon).", "melt, quench and vibrations of the glass with PET-MAD, on its energy's gradient, 6 runs (102 atoms): 3,603 to 4,443 s each on 4 vCPUs (AMD EPYC).", "r²SCAN relaxation of the glass in our DFT code, 6 runs (102 atoms): 138 to 469 s each on 16 vCPUs (AMD EPYC, Intel Xeon).", "levels of the glass in our DFT code, once with HSE06 and twice with dielectric-dependent PBE0, 6 runs (102 atoms): 282 to 791 s each on 16 vCPUs (AMD EPYC, Intel Xeon)."]}